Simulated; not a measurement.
{"formula": "LaFe6Al6", "space_group": "Immm", "property": "a calculation that gave no result", "of": {"calculation": "magnetocrystalline anisotropy", "settings": {"functional": "r2SCAN", "self-consistent": false}}, "method": {"name": "magnetocrystalline anisotropy, for the crystal as relaxed in r²SCAN", "program": "dft"}, "notes": ["The remaining notes are on the crystal's structure and ground state.", "r²SCAN puts the magnetic metals Cr, Fe and Co too low in energy beside many of their compounds, so one that has been made can seem unstable, most of all where that element is among its competing phases.", "r²SCAN can give a metal moments that are too large, or that the real one lacks, and can choose the wrong order."], "caution": "The crystal's structure or ground state is in some doubt; see the notes after the results.", "structure": {"cell": {"a": 4.988, "b": 8.778, "c": 8.775}, "sites": [["La", "2a", 0, 0, 0], ["Fe", "4h", 0, 0.2596, 0.5], ["Fe", "8k", 0.25, 0.25, 0.25], ["Al", "4g", 0, 0.3419, 0], ["Al", "4i", 0, 0, 0.3506], ["Al", "4j", 0.5, 0, 0.2075]], "relaxed_in": "r²SCAN", "starting_structure": "a calculated one from the Alexandria database"}, "ground_state": {"method": "r²SCAN", "program": "dft", "energy_above_hull_meV_per_atom": 53, "magnetic_order": "ferromagnetic", "kind_of_order_is_decided_in_this_method": false}, "notes_on_the_results": {"notes": ["The anisotropy is not settled, since the spins' response to spin–orbit coupling comes out unstable. An unstable response may be the method's fault, or the calculated collinear order may be no minimum.", "The remaining notes are on the crystal's structure and ground state.", "The magnetic order is undecided, since the lowest states are too close to rank with confidence."]}, "run_times": {"this_calculation": ["r²SCAN single point with force-theorem magnetic anisotropy, stopped by an error, 3 runs (13 atoms, 300 k-points, spin-polarised): 50 s to 2.0 min each on 16 vCPUs (AMD EPYC), summing to 3.8 min."]}}